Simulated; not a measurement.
{"formula": "Zr4C2Sb", "space_group": "Cmcm", "property": "electric field gradients and quadrupole couplings", "method": {"name": "r²SCAN", "program": "dft", "known_error": "In our tests on 74 crystals, 83 quadrupole couplings of various elements lay typically 10% from the measured ones, and within 25% four times in five, though small ones can be far off."}, "notes": ["The gradients are for atoms at rest. Vzz is the tensor's principal value of largest size. A coupling is the size of eQVzz/h, for the isotope's tabulated quadrupole moment Q (Stone, IAEA, INDC(NDS)-0833, 2021). A site's number counts its element's sites in the structure's order.", "Spin–orbit coupling is left out, which can move the gradients at and beside Sb. In our tests it moved some heavy elements' by next to nothing, and Bi's in Bi₂Se₃ by over half."], "caution": "Some of these results are doubtful; see the notes after them.", "structure": {"cell": {"a": 3.544, "b": 11.363, "c": 12.029}, "sites": [["Zr", "4a", 0, 0, 0], ["Zr", "4c", 0, 0.4143, 0.25], ["Zr", "8f", 0, 0.2604, 0.6022], ["C", "8f", 0, 0.3648, 0.0618], ["Sb", "4c", 0, 0.108, 0.25]], "relaxed_in": "r²SCAN", "starting_structure": "a calculated one from the Alexandria database"}, "values": {"sites": {"Zr1": {"Vzz_1e21_V_per_m2": 15.8, "asymmetry": 0.1, "isotope": "91Zr", "quadrupole_coupling_size_MHz": 67.0, "highest_NQR_line_MHz": 20.1}, "Zr2": {"Vzz_1e21_V_per_m2": 11.8, "asymmetry": 0.84, "isotope": "91Zr", "quadrupole_coupling_size_MHz": 50.2, "highest_NQR_line_MHz": 13.6}, "Zr3": {"Vzz_1e21_V_per_m2": -6.18, "asymmetry": 0.87, "isotope": "91Zr", "quadrupole_coupling_size_MHz": 26.3, "highest_NQR_line_MHz": 7.11}, "C": {"Vzz_1e21_V_per_m2": -0.63, "asymmetry": 0.21}, "Sb": {"Vzz_1e21_V_per_m2": -9.37, "asymmetry": 0.44, "Vzz_axis": "along a", "isotope": "121Sb", "quadrupole_coupling_size_MHz": 123, "highest_NQR_line_MHz": 35.7}}}, "ground_state": {"method": "r²SCAN", "program": "dft", "energy_above_hull_meV_per_atom": 68, "magnetic_order": "none"}, "notes_on_the_results": {"notes": ["By Löwdin's projections, Sb's p orbital along the axis of Vzz holds 1.27 electrons, and the two across it 1.25 each on average. These counts move charge from anions to cations, so they compare only between sites with like neighbours, and to about 0.03 electron. In our tests an imbalance of under 0.2 electron followed the gradient poorly.", "At Zr1, Zr2, Zr3 and C, a coarser mesh of k-points may change the gradient by up to a quarter, or by 0.04 × 10²¹ V/m² where it is small.", "Where the asymmetry is near 1, Vzz's sign and axis say little."]}, "run_times": {"this_property": ["r²SCAN single point with electric field gradients, 2 runs (14 atoms): 12 s (768 k-points) and 16 s (384 k-points) on 16 vCPUs.", "r²SCAN single point (14 atoms, 384 k-points): 15 s on 16 vCPUs (Intel Xeon).", "Together these used 11 vCPU-minutes."]}}